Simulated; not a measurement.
{"material": "amorphous SiO₂/largely crystalline HfO₂ with an oxide layer of 75% Sr and 25% Zr", "family": "dipole layers between amorphous silica and largely crystalline hafnia", "design": {"dopant": "Sr", "codopant": "Zr", "share": 25}, "added_cations_1e14_per_cm2": {"Sr": 5.44, "Zr": 1.81}, "method": "Learned potentials made this structure. NEP89 quenched the two films, and PET-MAD relaxed them, and then, with every mass set to 25 u, melted the middle of the stack at 5000 K, held it at 3200 K for 4.5 ps, cooled it to 1400 K in 9 ps and then to 100 K, and relaxed it. r²SCAN at 500 eV (PAW, Γ point, dipole correction) then relaxed it for up to 12 steps, towards 0.12 eV/Å. Atoms tagged 0 stayed where the potentials put them, and those tagged 2 moved as one body. The undoped stacks' and crystalline oxides' values were calculated beforehand in the DFT code, with the same PAW files. A threshold shift is the vacuum step of a blank, which is the same stack with a layer of HfO₂, less this stack's.", "check_against_measurements": "This method missed its check: for six elements, differences between mean shifts were 0.32 V off, where 0.25 was allowed and predicting no change gives 0.44. That supports a large change's direction, and not its size. The other quantities are unchecked. Measured with Sr alone, in other stacks: the most negative of five caps of unknown dose (Kirsch et al., Applied Physics Letters, 2008), whose shifts were 0.25 to 0.6 V in size (Sivasubramani et al., VLSI Symposium 2007). No measured shift was compared for Zr.", "limits": "There is no silicon channel, gate metal or fixed charge, and the layer was put at the interface by hand. The potentials have no explicit long-range electrostatics. PET-MAD's energies favour large dipoles more than r²SCAN's do, so it probably exaggerates differences between layers. The slab's free faces can set its gap. The melt's height is fixed by an assumed volume for each oxide, which the added thickness mostly repeats.", "note": "This is one small glass. Its step scatters from glass to glass by 0.6 to 1.2 V, depending on the layer, so only the mean of many is a prediction. A state's shares are as the DFT code divides it among the atoms, and another division would give other shares.", "zero_of_the_shifts": "The blank only adds HfO₂ to HfO₂, which should shift nothing, yet its vacuum step lies 0.26 ± 0.05 V from that of the stack with no layer, for an unknown cause. So the zero of these shifts is unsure by about that much, and those from the blank were mostly more negative than the measured ones.", "threshold_shift_of_all_cells_V": {"mean": -1.057, "standard_error": 0.075, "cells": 128, "mean_from_the_stack_with_no_layer": -0.793}, "r2SCAN": {"vacuum_step_hafnia_less_silica_eV": -0.946, "slab_gap_eV": 4.139, "highest_filled_state_shares": {"O": 0.92, "Si": 0.0, "Hf": 0.05, "Sr": 0.03, "Zr": 0.0}, "lowest_empty_state_shares": {"O": 0.39, "Si": 0.0, "Hf": 0.61, "Sr": 0.0, "Zr": 0.0}, "threshold_shift_V": -0.879, "largest_force_left_eV_per_angstrom": 0.802, "dopants": {"Sr": {"effective_coordination_number": 5.17, "oxygen_bond_angstrom": 2.514, "share_of_its_oxygens_on_Si": 0.54, "share_of_its_oxygens_on_Hf": 0.62}, "Zr": {"effective_coordination_number": 5.35, "oxygen_bond_angstrom": 2.088, "share_of_its_oxygens_on_Si": 0.42, "share_of_its_oxygens_on_Hf": 0.58}}, "Si_O_Si_bridges": 41, "oxygens_on_one_Si": 14, "O_O_bonds": 0}, "structure_from_the_learned_potentials": {"cell_angstrom": [10.5, 10.5, 29.0], "elements": "O Si O O O O O O Si Si O O O Si O O O Si O O Si O O O Si Si O Si Si Si Si O O O O O O Si Si O Si O Si O O O O O Si Si O O O Si O O O Si O O Si O Si O O Si Si O O O O O Hf O O O Hf O O O O O O O O O Hf O Hf O O O O O O O Hf O O O O O Hf O Hf O O O Hf O Hf Hf Hf O O O Hf O Hf Hf O O O Hf Hf O Hf O Hf O O Hf O O O Hf O Hf Hf Hf O Hf O O Sr Sr O O O O O Sr O O Sr Zr O Zr Sr O Sr O", "tags": "110000110001111101010001101100011000100010010101110001001001010101101000212111222211222212122122111221111212222212121111211221222122111112122111111111111111111111", "positions_angstrom": [[8.192, 2.264, 11.45], [0.747, 1.195, 9.472], [7.84, 9.416, 5.813], [8.157, 5.403, 7.603], [1.144, 0.239, 6.06], [3.814, 4.537, 5.801], [3.947, 0.741, 12.031], [6.622, 0.932, 9.959], [5.002, 1.686, 6.336], [2.759, 5.348, 6.763], [5.724, 2.92, 5.59], [5.564, 1.551, 17.082], [4.146, 0.256, 9.399], [3.303, 10.405, 10.718], [7.407, 5.218, 11.75], [9.47, 6.774, 12.101], [7.448, 3.324, 9.111], [9.01, 5.342, 11.527], [1.737, 1.59, 8.182], [2.257, 6.11, 11.553], [8.158, 5.497, 5.975], [0.932, 2.723, 5.862], [3.029, 6.828, 6.182], [9.291, 5.066, 9.945], [2.535, 5.63, 15.152], [9.995, 9.21, 8.866], [9.853, 8.674, 10.378], [9.701, 2.499, 11.944], [6.322, 9.556, 6.379], [4.019, 7.942, 6.798], [8.679, 4.283, 8.653], [5.248, 5.62, 10.182], [6.521, 9.959, 15.782], [1.177, 5.092, 6.662], [6.14, 9.698, 7.997], [0.122, 8.522, 5.817], [0.807, 8.557, 12.687], [4.744, 5.787, 8.66], [5.435, 4.437, 6.044], [9.903, 0.354, 8.915], [5.846, 4.83, 11.517], [5.652, 0.36, 5.719], [0.051, 3.935, 6.44], [4.938, 4.976, 12.808], [9.838, 3.474, 7.835], [5.765, 3.227, 11.077], [8.956, 8.503, 7.853], [3.337, 8.851, 10.961], [9.837, 8.396, 11.992], [7.005, 2.431, 10.391], [4.578, 7.365, 8.234], [5.369, 8.294, 5.966], [9.338, 4.465, 5.486], [4.912, 0.105, 13.242], [8.583, 6.984, 5.575], [2.973, 9.179, 6.707], [0.2, 2.306, 10.611], [1.333, 9.26, 6.664], [5.412, 1.902, 7.881], [1.779, 0.419, 10.47], [9.041, 8.372, 6.231], [6.502, 0.306, 13.134], [1.845, 1.586, 6.562], [2.311, 4.308, 14.277], [5.596, 4.886, 7.606], [5.189, 0.361, 16.062], [5.595, 0.532, 8.794], [3.397, 1.702, 6.153], [8.868, 9.345, 12.846], [3.217, 5.222, 8.346], [0.969, 8.95, 8.221], [6.674, 5.241, 5.346], [6.398, 7.652, 23.228], [3.311, 0.659, 18.481], [10.354, 5.913, 23.601], [1.644, 4.448, 18.832], [7.872, 9.293, 17.362], [9.09, 2.407, 20.081], [2.296, 9.409, 23.649], [5.101, 9.4, 23.598], [2.615, 4.154, 21.825], [10.395, 4.165, 21.638], [4.026, 5.894, 19.872], [6.69, 4.28, 17.502], [2.297, 5.903, 23.642], [7.871, 0.655, 21.837], [6.397, 0.652, 23.225], [7.543, 9.405, 23.654], [10.352, 3.946, 19.52], [10.402, 0.656, 21.641], [9.252, 3.806, 17.824], [10.347, 2.416, 23.592], [2.621, 0.654, 21.833], [3.923, 5.66, 16.029], [5.152, 7.646, 21.64], [7.873, 7.659, 21.844], [2.641, 9.215, 18.107], [3.994, 2.505, 20.036], [9.866, 1.609, 13.295], [5.144, 4.151, 21.632], [2.291, 2.408, 23.643], [4.08, 9.291, 20.008], [5.084, 0.698, 19.492], [9.079, 9.349, 20.072], [2.592, 2.551, 18.277], [10.403, 7.67, 21.649], [8.684, 0.611, 18.032], [7.867, 4.16, 21.832], [3.735, 5.903, 22.115], [7.538, 2.405, 23.643], [8.985, 5.909, 22.128], [1.147, 4.157, 23.221], [2.922, 5.836, 18.03], [5.15, 0.648, 21.637], [1.68, 7.305, 18.76], [5.1, 5.896, 23.593], [5.451, 7.679, 19.366], [4.006, 9.859, 16.45], [10.428, 7.85, 19.513], [8.085, 5.881, 17.762], [5.096, 2.404, 23.59], [9.489, 5.886, 19.701], [0.988, 9.687, 19.3], [1.153, 7.659, 23.231], [1.148, 0.658, 23.226], [6.581, 5.933, 19.529], [3.736, 9.404, 22.12], [7.543, 5.902, 23.652], [8.981, 2.409, 22.118], [4.068, 7.624, 17.891], [10.353, 9.417, 23.612], [3.731, 2.405, 22.114], [0.91, 2.093, 19.253], [8.864, 5.801, 16.009], [6.764, 7.486, 17.44], [8.252, 0.312, 14.189], [8.971, 9.632, 15.629], [6.393, 4.153, 23.22], [10.055, 0.612, 19.558], [8.989, 9.409, 22.132], [2.622, 7.657, 21.836], [5.458, 4.17, 19.446], [4.06, 4.021, 17.957], [1.949, 2.325, 16.451], [10.379, 3.797, 15.534], [5.011, 7.779, 15.517], [6.346, 9.634, 18.841], [1.467, 9.232, 16.573], [2.535, 7.067, 14.405], [8.016, 1.995, 15.587], [4.599, 1.081, 14.633], [5.026, 3.61, 15.54], [9.819, 4.12, 12.333], [4.287, 9.154, 13.566], [2.815, 3.971, 11.979], [2.621, 7.694, 12.427], [6.452, 2.326, 19.338], [7.676, 2.417, 17.556], [2.064, 0.372, 15.068], [1.446, 5.708, 16.376], [10.477, 7.665, 15.522], [9.286, 7.851, 17.844]]}, "structure_after_r2SCAN": {"cell_angstrom": [10.5, 10.5, 29.0], "elements": "O Si O O O O O O Si Si O O O Si O O O Si O O Si O O O Si Si O Si Si Si Si O O O O O O Si Si O Si O Si O O O O O Si Si O O O Si O O O Si O O Si O Si O O Si Si O O O O O Hf O O O Hf O O O O O O O O O Hf O Hf O O O O O O O Hf O O O O O Hf O Hf O O O Hf O Hf Hf Hf O O O Hf O Hf Hf O O O Hf Hf O Hf O Hf O O Hf O O O Hf O Hf Hf Hf O Hf O O Sr Sr O O O O O Sr O O Sr Zr O Zr Sr O Sr O", "tags": "110000110001111101010001101100011000100010010101110001001001010101101000212111222211222212122122111221111212222212121111211221222122111112122111111111111111111111", "positions_angstrom": [[8.295, 2.171, 11.355], [0.754, 1.142, 9.43], [7.84, 9.416, 5.813], [8.157, 5.403, 7.603], [1.144, 0.239, 6.06], [3.814, 4.537, 5.801], [3.862, 0.102, 11.807], [6.479, 0.969, 10.006], [5.002, 1.686, 6.336], [2.759, 5.348, 6.763], [5.724, 2.92, 5.59], [5.145, 0.285, 16.835], [4.062, 0.126, 9.246], [3.174, 9.97, 10.442], [7.409, 5.19, 11.801], [9.51, 6.664, 12.125], [7.448, 3.324, 9.111], [9.004, 5.26, 11.523], [1.737, 1.59, 8.182], [2.319, 5.539, 10.883], [8.158, 5.497, 5.975], [0.932, 2.723, 5.862], [3.029, 6.828, 6.182], [9.272, 5.067, 9.936], [2.405, 4.572, 14.374], [9.995, 9.21, 8.866], [9.858, 8.568, 10.322], [9.83, 2.43, 11.837], [6.322, 9.556, 6.379], [4.019, 7.942, 6.798], [8.679, 4.283, 8.653], [5.373, 5.63, 10.108], [6.195, 8.908, 15.354], [1.177, 5.092, 6.662], [6.14, 9.698, 7.997], [0.122, 8.522, 5.817], [1.084, 8.223, 12.383], [4.744, 5.787, 8.66], [5.435, 4.437, 6.044], [9.903, 0.354, 8.915], [5.841, 4.897, 11.496], [5.652, 0.36, 5.719], [0.051, 3.935, 6.44], [4.831, 5.317, 12.616], [9.838, 3.474, 7.835], [5.808, 3.25, 11.158], [8.956, 8.503, 7.853], [3.155, 8.41, 10.483], [10.061, 8.224, 11.895], [7.033, 2.43, 10.408], [4.578, 7.365, 8.234], [5.369, 8.294, 5.966], [9.338, 4.465, 5.486], [4.776, -0.73, 12.89], [8.583, 6.984, 5.575], [2.973, 9.179, 6.707], [0.319, 2.34, 10.47], [1.333, 9.26, 6.664], [5.412, 1.902, 7.881], [1.722, 0.22, 10.361], [9.041, 8.372, 6.231], [6.363, -0.573, 12.75], [1.845, 1.586, 6.562], [2.631, 3.278, 13.441], [5.596, 4.886, 7.606], [4.803, -0.804, 15.682], [5.542, 0.513, 8.786], [3.397, 1.702, 6.153], [9.252, 9.221, 12.852], [3.217, 5.222, 8.346], [0.969, 8.95, 8.221], [6.674, 5.241, 5.346], [5.861, 6.444, 22.563], [2.765, -0.51, 17.798], [9.818, 4.706, 22.936], [1.125, 3.31, 18.031], [7.508, 8.044, 17.042], [8.584, 1.206, 19.347], [1.759, 8.202, 22.983], [4.564, 8.193, 22.932], [2.078, 2.946, 21.159], [9.858, 2.957, 20.973], [3.47, 4.672, 19.211], [6.235, 3.046, 17.069], [1.76, 4.696, 22.977], [7.334, -0.553, 21.172], [5.86, -0.555, 22.559], [7.006, 8.198, 22.989], [9.949, 2.782, 18.92], [9.865, -0.552, 20.976], [8.789, 2.734, 17.285], [9.81, 1.209, 22.927], [2.084, -0.553, 21.168], [3.673, 4.598, 15.436], [4.615, 6.438, 20.974], [7.336, 6.451, 21.178], [2.175, 8.053, 17.337], [3.452, 1.316, 19.374], [10.266, 1.523, 13.026], [4.607, 2.943, 20.966], [1.754, 1.201, 22.978], [3.546, 8.125, 19.351], [4.544, -0.482, 18.829], [8.603, 8.13, 19.343], [2.096, 1.391, 17.596], [9.866, 6.463, 20.983], [8.321, -0.572, 17.453], [7.33, 2.953, 21.166], [3.198, 4.696, 21.45], [7.001, 1.198, 22.978], [8.448, 4.701, 21.462], [0.61, 2.95, 22.556], [2.501, 4.67, 17.273], [4.613, -0.56, 20.971], [1.151, 6.112, 17.851], [4.563, 4.689, 22.928], [4.945, 6.515, 18.756], [3.666, 8.617, 15.879], [10.043, 6.621, 18.897], [7.637, 4.681, 17.235], [4.559, 1.196, 22.925], [9.028, 4.691, 19.143], [0.578, 8.448, 18.696], [0.616, 6.451, 22.566], [0.611, -0.55, 22.561], [6.055, 4.755, 18.986], [3.2, 8.197, 21.455], [7.006, 4.694, 22.987], [8.444, 1.202, 21.453], [3.609, 6.449, 17.258], [9.816, 8.209, 22.947], [3.194, 1.197, 21.448], [0.488, 0.949, 18.719], [8.29, 4.646, 15.442], [6.318, 6.319, 16.968], [7.798, -0.752, 14.182], [8.477, 8.243, 15.278], [5.856, 2.946, 22.554], [9.71, -0.606, 18.917], [8.452, 8.202, 21.467], [2.085, 6.449, 21.171], [4.928, 3.021, 18.847], [3.589, 2.822, 17.274], [1.39, 1.206, 15.817], [9.952, 2.696, 15.041], [4.861, 6.633, 14.865], [5.875, 8.444, 18.363], [0.982, 8.289, 15.854], [2.3, 6.059, 13.757], [7.684, 0.935, 15.273], [4.382, 0.085, 14.322], [4.752, 2.473, 15.087], [9.805, 4.043, 12.276], [4.234, 8.277, 13.05], [2.735, 3.323, 11.108], [2.783, 7.0, 11.95], [5.972, 1.192, 18.976], [7.305, 1.255, 17.406], [1.505, -0.562, 14.185], [1.179, 4.472, 15.48], [10.136, 6.489, 14.988], [8.874, 6.535, 17.291]]}, "run_times": ["melt and quench of 2 cells with the learned potential PET-MAD, 64 runs (162 atoms): 3,407 to 6,170 s each on 4 vCPUs (AMD EPYC).", "r²SCAN relaxation, 128 runs (162 atoms): 111 to 1,262 s each on 16 vCPUs (AMD EPYC, Intel Xeon).", "HSE06 single point, 4 runs (162 atoms): 439 to 702 s each on 16 vCPUs (AMD EPYC)."]}